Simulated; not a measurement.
{"formula": "HgCdS2", "space_group": "Pmn2_1", "property": "point defect", "of": {"defect": "interstitial Cd"}, "method": {"name": "r²SCAN+rVV10 supercell at one k-point, searched from several starting structures in PBEsol, corrected for its size, and set against HSE06's band edges", "program": "VASP 6.6.1, with our DFT code for the band edges and the permittivity, and pydefect 0.10.1 for the correction", "known_error": "This sort of defect wasn't checked systematically, but donors' levels deeper than 0.1 eV were 0.4 eV from measured ones on average, and anion vacancies' 0.6 eV; formation energies were 0.5 eV off for Schottky and Frenkel pairs, nearly all in halides, and a like calculation of neutral oxygen vacancies was 0.8 eV off."}, "notes": ["Charges from +2 to 0 were calculated, in a supercell of 48 atoms whose images lie 9.9 Å apart. There, at one mean-value k-point, away from Γ, VASP relaxed eight defect structures with PBEsol, and then, with r²SCAN+rVV10, the best at each charge that the defect held. A relaxation stops, often at its first step in the second functional, once it is predicted to gain under 4 meV more in the first or 8 meV in the second, and that gain is counted. One that runs out of steps may have up to 50 meV left. The size correction (after Kumagai and Oba) uses a static permittivity of 12.4 to 14.1 by axis.", "Only its likeliest places were calculated, so a lower one may have been missed. Only the nearest neighbours are listed, so longer bonds may be left out.", "The remaining notes are on the crystal's structure and ground state.", "Without spin–orbit coupling, a narrow gap in r²SCAN+rVV10 of a compound of Sb, Te, Hg or Tl can be too wide as well as too narrow."], "caution": "Some of these results are doubtful; see the notes after them.", "structure": {"cell": {"a": 4.162, "b": 7.18, "c": 6.78}, "sites": [["Hg", "2a", 0, 0.0849, 0], ["Cd", "2a", 0, 0.4174, 0.4981], ["S", "2a", 0, 0.0846, 0.6222], ["S", "2a", 0, 0.4207, 0.1242]], "relaxed_in": "r²SCAN+rVV10", "starting_structure": "a calculated one from the Alexandria database"}, "values": {"host_band_gap_eV": 1.24, "stable_charges": [2, 1, 0], "further_charges_may_be_stable": true, "transition_levels": [{"charges": "+2/+1", "above_valence_band_eV": 1.21, "below_conduction_band_eV": 0.03, "kind": "shallow donor"}, {"charges": "+1/0", "above_valence_band_eV": 1.23, "below_conduction_band_eV": 0.01, "kind": "shallow donor"}], "formation_energy_with_fermi_level_at_valence_band_top_eV": {"+2": -0.2, "+1": 1.01, "0": 2.25}, "formation_energy_with_fermi_level_in_mid_gap_eV": 1.04, "growth_for_these_energies": {"favours_the_defect": "most", "chemical_potentials_from_elements_at_0_K_eV": {"Cd": -1.09}, "in_equilibrium_with": ["the phases into which the crystal would decompose, in its place", "elemental Hg", "solid CdS from the Materials Project"]}, "opposite_growth": {"chemical_potentials_from_elements_at_0_K_eV": {"Cd": -1.57}, "in_equilibrium_with": ["the phases into which the crystal would decompose, in its place", "elemental S", "solid HgS from the Materials Project"], "adds_to_formation_energy_eV": 0.48}}, "ground_state": {"method": "r²SCAN+rVV10", "program": "our DFT code", "energy_above_hull_meV_per_atom": 25, "magnetic_order": "none"}, "notes_on_the_results": {"notes": ["Aligned by the mean electrostatic potential, HSE06's valence-band top lies 0.35 eV below r²SCAN+rVV10's, and its conduction-band bottom 0.29 eV above r²SCAN+rVV10's, whose gap is 0.61 eV with the supercell's settings. These values leave out spin–orbit coupling, which narrows the ground state's gap by 0.02 eV. Unless it is said below, a deep level stays put while those edges move, so its depth changes by that edge's shift.", "The level (+2/+1) is shallow: no deeper state of its electron was found by a search that began in PBEsol, and a hydrogen-like model with a calculated band mass of 0.11 free-electron masses binds it by roughly 0.032 eV. The level (+1/0) is shallow: no deeper state of its electron was found by a search that began in PBEsol, and a hydrogen-like model with a calculated band mass of 0.11 free-electron masses binds it by under 0.01 eV.", "At a charge of +2, it has 5 S at 2.61 to 2.99 Å, 1 Hg at 2.98 Å and 2 Cd at 3.05 Å.", "These energies put the crystal 25 meV per atom above its competing phases of other formulas, which is within the functional's error, so it is taken as level with them, which narrows the chemical potentials' range or fixes them. From its element at 0 K, whatever else that would form, it costs 1.09 eV less.", "No run was made at a negative charge, since the search stops where PBEsol shows no level of the defect's own for more electrons, so such a state isn't ruled out.", "With the Fermi level less than 0.10 eV above the valence-band top its energy is below zero, so it would form until it had pushed the Fermi level back."]}, "run_times": {"this_property": ["Our DFT code, r²SCAN single point, 2 runs (8 atoms): 9 s (54 k-points) and 19 s (180 k-points) on 4 vCPUs (AMD EPYC).", "Our DFT code, r²SCAN single point with band energies (8 atoms, 128 k-points, bands at 142 k-points): 17 s on 16 vCPUs (AMD EPYC).", "Our DFT code, r²SCAN single point with band energies, 2 runs (8 atoms, bands at 4 k-points): 15 s (108 k-points) and 17 s (128 k-points) on 4 vCPUs (AMD EPYC).", "Our DFT code, HSE06 single point (8 atoms, 108 k-points): 58 s on 16 vCPUs (AMD EPYC).", "Our DFT code, r²SCAN DFPT Γ-point phonons, permittivity and Born charges with their ground state (8 atoms, 180 k-points, further k-points of its own for the field's response): 65 s on 16 vCPUs (AMD EPYC).", "pydefect, finite-size charge corrections, 7 runs: 2 to 3 s each on 4 vCPUs (AMD EPYC), summing to 15 s.", "Its runs, timed or not, include those on the perfect crystal, and any on an element, but not those behind its hull of competing phases."]}}